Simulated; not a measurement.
{"formula": "ScPtBi", "space_group": "F-43m", "property": "band gap", "method": {"name": "HSE06, without phonons or spin–orbit coupling, but for the values that name the coupling", "program": "dft", "known_error": "In our tests HSE06 closed several narrow gaps, of up to 0.3 eV, and an optical one of 0.75 eV. A zero can also be false where the real crystal has a lower symmetry."}, "caution": "The crystal's structure or ground state is in some doubt; see the notes after the results.", "values": {"band_gap_eV": 0.0, "band_gap_with_spin_orbit_eV": 0.0}, "structure": {"cell": {"a": 6.487}, "sites": [["Sc", "4a", 0, 0, 0], ["Pt", "4c", 0.25, 0.25, 0.25], ["Bi", "4b", 0.5, 0.5, 0.5]], "relaxed_in": "r²SCAN", "starting_structure": "a calculated one, made by putting other elements into a structure from the Materials Project or the Crystallography Open Database and relaxing it with the learned potential PET-OMat"}, "ground_state": {"method": "r²SCAN", "program": "dft", "energy_above_hull_meV_per_atom": 0, "band_gap_eV": 0.0, "band_gap_with_spin_orbit_eV": 0.0, "magnetic_order": "none"}, "notes_on_the_results": {"notes": ["The bands touch, cross or nearly do, so any gap is under 0.05 eV.", "The band edges aren't followed once the gap has closed, so how far the bands overlap or have crossed is unknown.", "When HSE06 is made self-consistent with spin–orbit coupling, any gap is still under 0.05 eV.", "The remaining notes are on the crystal's structure and ground state.", "The ground state's bands, in r²SCAN, touch or overlap only slightly, and that functional can close a real gap."]}, "run_times": {"this_property": ["HSE06 single point (3 atoms, 6×6×6 k-mesh): 9 s on 16 vCPUs (Intel Xeon).", "HSE06+SOC single point (3 atoms, 6×6×6 k-mesh): 27 s on 16 vCPUs (AMD EPYC).", "Together these used 9.6 vCPU-minutes."]}}